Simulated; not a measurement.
{"formula": "C16H17ClO6", "space_group": "C2", "property": "effective masses", "method": {"name": "r²SCAN+rVV10 without spin–orbit coupling or phonons, as the bare bands' conductivity masses, averaged over each edge's carriers at 300 K", "program": "The DFT code and BoltzTraP2 26.3.1"}, "notes": ["A carrier's mass is the harmonic mean over directions.", "The distance to the next band is the least at one k-point, among the states within 0.1 eV of the edge.", "A density-of-states mass gives the effective density of states at 300 K, and can lie under the conductivity mass where a band isn't parabolic.", "Values are capped at 50 mₑ. A heavier mass is only rough, and the interpolation's noise can make it far too light.", "Coordinates of k are in the reciprocal axes of the conventional cell.", "The remaining notes are on the crystal's structure and ground state.", "In a crystal of molecules, the gap in r²SCAN+rVV10 was typically 35 to 45% narrower than by G₀W₀ in our tests."], "caution": "Some of these results are doubtful; see the notes after them.", "values": {"electron_mass_mₑ": 9.4, "electron_masses_by_direction_mₑ": {"along b": 3.3, "at 25° from [101]": "over 50", "at 12° from [10−1]": "over 50"}, "electron_density_of_states_mass_mₑ": 8.6, "effective_density_of_conduction_states_at_300_K_per_cm3": 6.3e+20, "conduction_bottom_at": "Γ", "distance_to_the_next_conduction_band_eV": 0.0, "hole_mass_mₑ": 42, "hole_masses_by_direction_mₑ": {"along b": 17, "at 22° from the normal to the ab plane": "over 50", "along [10−1]": "over 50"}, "hole_density_of_states_mass_mₑ": 13, "effective_density_of_valence_states_at_300_K_per_cm3": 1.2e+21, "valence_top_at": "Γ", "distance_to_the_next_valence_band_eV": 0.01}, "structure": {"cell": {"a": 24.574, "b": 5.227, "c": 13.004, "beta": 116.92}, "sites": [["C", "4c", 0.0128, 0, 0.2172], ["C", "4c", 0.0445, 0.1509, 0.3288], ["C", "4c", 0.0701, 0.1157, 0.9613], ["C", "4c", 0.0555, 0.832, 0.1955], ["C", "4c", 0.0968, 0.3226, 0.049], ["C", "4c", 0.0827, 0.9635, 0.4258], ["C", "4c", 0.1082, 0.0907, 0.544], ["C", "4c", 0.1093, 0.7579, 0.2788], ["C", "4c", 0.1265, 0.7644, 0.6842], ["C", "4c", 0.1324, 0.8419, 0.4006], ["C", "4c", 0.1518, 0.3929, 0.8146], ["C", "4c", 0.1707, 0.5688, 0.7563], ["C", "4c", 0.1915, 0.2027, 0.8813], ["C", "4c", 0.2291, 0.5514, 0.7638], ["C", "4c", 0.2315, 0.8607, 0.1695], ["C", "4c", 0.25, 0.1878, 0.8898], ["H", "4c", -0.0138, 0.445, 0.624], ["H", "4c", 0.0239, 0.8857, 0.7805], ["H", "4c", 0.0048, 0.8182, 0.4079], ["H", "4c", 0.0402, 0.7646, 0.1078], ["H", "4c", 0.0687, 0.343, 0.0939], ["H", "4c", 0.0712, 0.1433, 0.5643], ["H", "4c", 0.0751, 0.2926, 0.3201], ["H", "4c", 0.0961, 0.5051, 1.0077], ["H", "4c", 0.1056, 0.4057, 0.8045], ["H", "4c", 0.1359, 0.2577, 0.5497], ["H", "4c", 0.1431, 0.271, 0.1106], ["H", "4c", 0.139, 0.6319, 0.2605], ["H", "4c", 0.154, 0.6853, 0.461], ["H", "4c", 0.177, 0.0644, 0.926], ["H", "4c", 0.1858, 0.8487, 0.1618], ["H", "4c", 0.219, 0.5402, 0.0573], ["H", "4c", 0.2432, 0.6868, 0.7175], ["O", "4c", -0.0003, 0.2713, 0.3513], ["O", "4c", 0.0154, 0.1843, 0.8755], ["O", "4c", 0.0457, 0.7534, 0.4267], ["O", "4c", 0.0757, 0.788, 0.6772], ["O", "4c", 0.0933, 0.9091, 0.9648], ["O", "4c", 0.1487, 0.9115, 0.6274], ["Cl", "4c", 0.1949, 0.0692, 0.4329]], "relaxed_in": "r²SCAN+rVV10", "starting_structure": "a measured one from the Crystallography Open Database"}, "ground_state": {"method": "r²SCAN+rVV10", "program": "dft", "energy_above_hull_meV_per_atom": 221, "magnetic_order": "none"}, "notes_on_the_results": {"notes": ["Electrons, whose edge lies at Γ: 3.28 mₑ along b, 94 at 25° from [101] and 380 at 12° from [10−1], with a harmonic mean of 9.42. Their density-of-states mass, with all bands and valleys, is 8.62 mₑ. At the edge's own wavevector, the next band lies 0.03 eV higher. Among the states within 0.1 eV of the edge, that vertical distance falls to zero.", "Holes, whose edge lies at Γ: 16.7 mₑ along b, 110 at 22° from the normal to the ab plane and 470 along [10−1], with a harmonic mean of 42.2. Their density-of-states mass, with all bands and valleys, is 13.4 mₑ. At the edge's own wavevector, the next band lies 0.06 eV lower. Among the states within 0.1 eV of the edge, that vertical distance falls to about 0.01 eV.", "HSE06 puts the valence top at zone-boundary point k = (0.5, 0.5, −0.5), so the holes' masses may differ from these.", "The remaining notes are on the crystal's structure and ground state.", "Its volume ends 7% smaller than in the measured structure from which it began. The calculation leaves out thermal and zero-point expansion."], "on_the_method": {"known_error": "We have no test on crystals of molecules or on bands as narrow as its electrons' and holes', whose masses depend strongly on the functional, and whose real carriers often hop as small polarons."}}, "run_times": {"this_property": ["r²SCAN+rVV10 single point with band energies, 5 runs (80 atoms, 20 k-points): from 26 s (bands at 1 k-point) to 5.5 min (bands at 320 k-points) on 16 vCPUs (Intel Xeon), summing to 16 min.", "BoltzTraP2, band interpolation and Boltzmann transport (80 atoms, 12 bands, 165 irreducible k-points): 3 s on 4 vCPUs (AMD EPYC).", "Together these used 4.3 vCPU-hours."]}}